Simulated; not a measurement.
{"formula": "Ta2RuPt", "space_group": "P4/mmm", "property": "orbital make-up of the electronic states", "method": {"name": "r²SCAN, with Löwdin's projections of the states", "program": "our DFT code", "known_error": "In our tests on 61 crystals, our DFT code and VASP agreed within 0.05 eV on a centre and 1 point on a share nine times in ten, but another choice of orbitals often changes a share by 10 to 60% of itself, and typically moves a centre by 0.1 eV, or by 0.3 for an early metal's d and 0.7 for a metal's p."}, "notes": ["Our DFT code projects the states on free atoms' orbitals, made orthogonal by Löwdin's method, and our own script averages over energy, so counts and shares are approximate.", "A shell's centre is the mean energy of the middle 80% of its filled states, over all its element's atoms, and its marks are the means around their 10% and 90% points. Its count includes its share of the bonds, so a formally empty shell has one too.", "Energies are from the Fermi level, and states are counted down to −12 eV, or −17 for Ta 5d. A shell may have gaps between its marks, so its centre is a mean and needn't be a level. Weight in a distant band can pull a mark far out, and the centre too.", "Densities of states are of both spins, and are converged to about 5%, except beside narrow peaks and in dips. Those at the Fermi level are averaged over about 0.1 eV, so beside a steep edge they take in its tail.", "The rest of the states lies in shells that aren't named, such as most elements' outer s, or in no orbital, as between the atoms. Most metals' empty p shells aren't projected on, so their neighbours' counts and shares take in part of that weight.", "These states are calculated without spin–orbit coupling, which would split Pt 5d and Ta 5d."], "structure": {"cell": {"a": 4.065, "c": 3.851}, "sites": [["Ta", "2e", 0, 0.5, 0.5], ["Ru", "1a", 0, 0, 0], ["Pt", "1c", 0.5, 0.5, 0]], "relaxed_in": "r²SCAN", "starting_structure": "a calculated one from the Alexandria database"}, "values": {"filled_shells": {"Ta 5d": {"electrons_per_atom": 3.9, "centre_eV": -2.7, "lower_mark_eV": -5.6, "upper_mark_eV": -0.4}, "Ru 4d": {"electrons_per_atom": 7.3, "centre_eV": -2.59, "lower_mark_eV": -5.2, "upper_mark_eV": -0.8}, "Pt 5d": {"electrons_per_atom": 8.7, "centre_eV": -4.36, "lower_mark_eV": -5.7, "upper_mark_eV": -1.9}}, "states_at_the_fermi_level_per_eV_per_atom": 0.72, "mean_states_per_eV_per_atom_in_ranges_from_the_fermi_level": {"−1.5 to 0 eV": 0.91, "−0.3 to 0 eV": 0.8, "0 to 0.3 eV": 0.68, "0 to 1.5 eV": 0.58}, "shares_at_the_fermi_level_percent": {"Ta 5d": 61, "Ru 4d": 19, "Pt 5d": 8, "the rest": 12}, "states_at_the_fermi_level_per_eV_per_atom_of_its_element": {"Ta 5d": 0.87, "Ru 4d": 0.54, "Pt 5d": 0.23}}, "ground_state": {"method": "r²SCAN", "program": "our DFT code", "energy_above_hull_meV_per_atom": 49, "magnetic_order": "none"}, "notes_on_the_results": {"notes": ["Within 1.5 eV of the Fermi level the density of states, per eV and atom and averaged over about 0.1 eV, is highest (1.03) at −0.65 eV. Within 1.5 eV of the Fermi level it is lowest (0.46) at +0.80 eV."]}, "run_times": {"this_property": ["Our DFT code, r²SCAN single point with density of states (4 atoms, 9×9×9 k-mesh, 4,352-point k-mesh for the density of states): 21 s on 4 vCPUs (Intel Xeon)."]}}